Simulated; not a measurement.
{"capacitor": "A film of polar (Pca2₁) Hf₀.₅Zr₀.₅O₂ (001), 8 cation planes thick, at the polar bulk's lattice, between Si-ended WSi₂(001) electrodes", "model": "It's a periodic stack at 0 K, which starts as one domain with abrupt, coherent interfaces, though the search may move their outermost anions. One slab of the electrode joins the film's top to the next image's bottom, which shorts the capacitor. The cell's area is 52.8 Å², each plane has 4 of the film's cations, and the electrodes are strained onto it. The alloy is one ordered arrangement, with the same composition in every layer, so its gap can differ from a random alloy's. Unless a change is named, the film starts stoichiometric, with each face ending in half of a plane of O, one for each outermost cation. Polarisation is counted from the cubic fluorite's, with every O kept between its two planes of cations.", "method": "Plane-wave PAW DFT in VASP 6.6.1 at 520 eV, with 4 irreducible k-points, Gaussian smearing of 0.15 eV and no spin. For each face the learned potential PET-MAD proposed structures, from a basin-hopping search of the registry and the outermost atoms' places, at one orientation of the electrode. Where it found several low ones, they were ranked by three DFT steps each, in a film of 6 cation planes whose middle was held as in the bulk. The whole stack's atoms and its third cell vector were then relaxed in r²SCAN+rVV10, with PET-MAD proposing the steps. Every other method is a single point on that structure. A barrier is the distance from the Fermi level to the film's band edge, extrapolated to its outermost cations along the straight line of the electrostatic potential at its middle's atoms, whose slope is the field. In a polar (001) fluorite that line is fitted with a tail from each face, which falls to 31% a plane, so its field is the one that the middle would have without the faces' distortions. r²SCAN+rVV10's edges are those of a crystal that repeats the film's middle, on a Γ-centred mesh and without spin–orbit coupling. Each other method's edges are those, moved by its difference from r²SCAN+rVV10 in the bulk. r²SCAN+rVV10, PBEsol, LDA and RPBE, whose gaps are too small, are each self-consistent in the whole stack, as is TASK, whose gap is wider. The values with HSE06's edges keep r²SCAN+rVV10's potential and Fermi level in the stack. The polarisation is the Berry phase of the crystal that repeats the middle, and the displacement field adds the electrons' response to the film's field, by PBEsol's optical permittivity. A layer's offset is null where it lacks a fifth or more of the bulk's anions. A contact is a pair within 1.2 times the sum of its covalent radii, and isn't a bond where anions lie between two metals.", "known_errors": "These ideal interfaces miss our marks against measured ones, which are rough, oxidised and full of defects. Our 52 barriers with HSE06's edges are a mean of 0.6 eV (28%) off, counting three that we couldn't calculate as wholly wrong, and their changes between electrodes 0.47 eV (94%), with 71% of signs right. In GaN the Fermi level always came out too near the valence band, by up to 1.2 eV. In our own tests, HSE06 in the whole stack differed from its edges alone by a mean of 0.15 eV, and by up to 0.7 (25%). An electrode twice as thick moved two stacks' barriers by up to 0.07 eV (3%), and Quantum ESPRESSO matched VASP's PBEsol barriers to a mean of 0.01 eV (under 1%). The barriers' changes on switching also miss our mark. Eight are a mean of 0.7 eV (130%) from measured ones, which is worse than guessing no change. SrRuO₃'s screening length on BaTiO₃ is 2.1 and 3.4 times two measured ones. An electrode twice as thick moved two stacks' changes by 0.05 eV (14 and 10%). Faces of nearly the same energy can have very different barriers, and the search can miss a lower one. Between HfO₂, Hf₀.₅Zr₀.₅O₂ and ZrO₂ on one electrode, beyond the usual shift between those films, 30% of the barriers differed by over 0.25 eV (14% of their mean), and the worst by 2.5 eV, which can reverse the change on switching. So such a difference may come from the face that was found, and not from the film or electrode.", "numerical_checks": "The relaxation took 11 DFT points, and left a largest force of 0.028 eV/Å. With the faces' tails fitted, r²SCAN+rVV10's voltage across the film, as the top's barrier less the bottom's, is 0.90 V, where a plain line gives 0.60. A single point with spin ended with no moment over 0.05 µB. A finer k-mesh moves PBEsol's barriers by up to 0.075 eV (1.9% of its gap), and the voltage across the film from 0.855 to 0.787 V (by 8%).", "the_film's_bulk": {"lattice": "stress-free", "atoms_in_its_cell": 12, "that_cell's_r²SCAN+rVV10_edges_A": [5.245, 5.035, 5.057], "angles_deg": [90.0, 90.0, 90.0], "gaps_eV": {"r²SCAN+rVV10": 4.59, "PBEsol": 4.03, "LDA": 3.97, "RPBE": 4.14, "TASK": 5.33, "HSE06": 5.75}, "the_polar_phase's_r²SCAN+rVV10_polarisation_across_the_film_uC_per_cm2": 54.7, "its_PBEsol_optical_permittivity": 5.22}, "the_electrodes": {"crystal": "tetragonal WSi₂", "face": "Si-ended WSi₂(001)", "r²SCAN+rVV10_bulk_a_b_c_A": [3.205, 3.205, 7.793], "principal_strains_to_fit_the_film_percent": [3.5, -0.6], "atomic_planes": 9, "atoms_in_its_first_plane": {"Si": 5}}, "on_switching": {"about": "The downward state is the upward one inverted. Each polarity has its own lowest interfaces, so these include any change in their bonding or registry, which a real electrode may not follow. The effective screening length is ε₀ times the barrier's change over the displacement field's, and is negative where that bonding outweighs the imperfect screening.", "either_electrode": {"electron_barrier_with_the_polarisation_pointing_away_less_towards_it_eV": {"r²SCAN+rVV10": -0.9, "PBEsol": -0.86, "LDA": -0.84, "RPBE": -0.88, "TASK": -1.02, "the_methods_agree_in_sign": "yes", "PBEsol_on_a_finer_k-mesh": -0.79}, "r²SCAN+rVV10_effective_screening_length_A": -0.061}}, "polarised_upwards": {"outcome": "It stays polar, with 115% of the bulk's polarisation across its middle.", "between_the_outermost_cation_planes_A": 17.5, "barriers_at_the_bottom_and_top_eV": {"HSE06's edges on r²SCAN+rVV10's line-up": {"for_electrons": [1.85, 2.75], "for_holes": [3.94, 3.03]}, "r²SCAN+rVV10": {"for_electrons": [1.43, 2.33], "for_holes": [3.2, 2.3]}, "PBEsol": {"for_electrons": [1.18, 2.03], "for_holes": [2.89, 2.03]}, "LDA": {"for_electrons": [1.12, 1.96], "for_holes": [2.89, 2.05]}, "RPBE": {"for_electrons": [1.23, 2.11], "for_holes": [2.94, 2.06]}, "TASK": {"for_electrons": [1.77, 2.78], "for_holes": [3.59, 2.58]}, "PBEsol_on_a_finer_k-mesh": {"for_electrons": [1.17, 1.96], "for_holes": [2.89, 2.11]}}, "upward_field_in_the_film_MV_per_cm": {"r²SCAN+rVV10": 5.2, "PBEsol": 4.9, "LDA": 4.8, "RPBE": 5.0, "TASK": 5.8}, "r²SCAN+rVV10_in_the_middle": {"upward_polarisation_of_its_structure_at_no_field_uC_per_cm2": 62.8, "upward_displacement_field_uC_per_cm2": 65.2, "strain_across_the_film_percent": -0.4}, "r²SCAN+rVV10_cation_planes_from_the_bottom": {"height_A": [0.0, 2.51, 5.04, 7.56, 10.08, 12.59, 15.09, 17.5], "cations'_offset_above_their_layer's_anions_A": [null, 0.31, 0.33, 0.33, 0.33, 0.34, 0.35, null], "that_offset_in_the_bulk_A": [0.29, 0.29, 0.29, 0.29, 0.29, 0.29, 0.29, 0.29], "states_at_the_Fermi_level_per_eV_and_cation": [0.061, 0.0031, 0.00019, 1.4e-05, 2.4e-05, 0.00033, 0.0065, 0.081], "cations'_mean_Bader_charge_e": [2.55, 2.67, 2.67, 2.67, 2.67, 2.67, 2.66, 2.4]}, "r²SCAN+rVV10_interfaces": {"bottom": {"outermost_cations_to_the_electrode's_first_plane_A": 2.71, "that_plane's_buckling_A": 0.29, "outermost_non-metals'_heights_beyond_those_cations_A": {"O": [1.2, 1.2, 1.22, 1.84]}, "contacts_from_the_film_to_the_electrode": [{"pair": "O–Si", "per_nm2": 7.6, "shortest_and_mean_A": [1.66, 1.68]}, {"pair": "O–W", "per_nm2": 1.9, "shortest_and_mean_A": [2.32, 2.32]}, {"pair": "Hf–Si", "per_nm2": 3.8, "shortest_and_mean_A": [2.77, 3.07]}, {"pair": "Zr–Si", "per_nm2": 7.6, "shortest_and_mean_A": [2.85, 3.23]}, {"pair": "Hf–W", "per_nm2": 1.9, "shortest_and_mean_A": [4.0, 4.0]}], "Bader_charge_of_the_electrode's_nearer_half_e_per_nm2": 4.65, "outermost_non-metals'_mean_Bader_charges_e": {"O": -1.5}, "search": "PET-MAD relaxed 192 structures, and DFT tried 4. In J/m² over the chosen one they had 0.07, 0.10, 0.00, 0.21 in r²SCAN+rVV10, roughly, and -0.12, -0.09, 0.00, 0.06 on PET-MAD."}, "top": {"outermost_cations_to_the_electrode's_first_plane_A": 2.31, "that_plane's_buckling_A": 0.05, "outermost_non-metals'_heights_beyond_those_cations_A": {"O": [-0.2, 0.2, 0.61, 0.64]}, "contacts_from_the_film_to_the_electrode": [{"pair": "O–Si", "per_nm2": 3.8, "shortest_and_mean_A": [1.71, 1.71]}, {"pair": "Zr–Si", "per_nm2": 9.5, "shortest_and_mean_A": [2.67, 2.98]}, {"pair": "Hf–Si", "per_nm2": 7.6, "shortest_and_mean_A": [2.71, 2.9]}, {"pair": "Zr–W", "per_nm2": 1.9, "shortest_and_mean_A": [3.4, 3.4]}, {"pair": "Hf–W", "per_nm2": 5.7, "shortest_and_mean_A": [3.75, 3.9]}], "the_film_is_reconstructed_here": "Its atoms under the outermost cations lie up to 0.6 Å from the bulk's sites.", "Bader_charge_of_the_electrode's_nearer_half_e_per_nm2": -0.24, "outermost_non-metals'_mean_Bader_charges_e": {"O": -1.41}, "search": "PET-MAD relaxed 192 structures, and DFT tried 4. In J/m² over the chosen one they had 0.00, 0.25, 0.06, 0.22 in r²SCAN+rVV10, roughly, and 0.00, 0.09, 0.11, 0.15 on PET-MAD."}}, "r²SCAN+rVV10_structure": {"formula": "O64Zr16Hf16Si30W15", "cell_A": [[5.247, 5.035, 0.0], [-5.244, 5.035, 0.0], [2.89, -0.71, 32.879]], "only_these_atoms_are_printed": "those from 0.7 Å inside the outermost cations' planes to 3.7 Å outside", "atoms_x_y_z_A": "Si 1.17 3.40 -2.86; Si -2.07 4.42 -2.81; Si 2.37 6.61 -2.70; Si 0.38 0.55 -2.61; Si -0.74 7.55 -2.57; O -0.22 6.10 -1.84; O 1.08 3.69 -1.22; O -1.83 4.09 -1.20; O -1.24 8.43 -1.20; Hf -0.18 4.98 -0.08; Zr 2.49 7.59 -0.03; Hf 5.05 4.97 0.03; Zr 2.45 2.67 0.08; O 3.38 5.93 0.64; O 0.75 6.64 0.68; O -1.85 6.02 0.70; O 0.73 1.60 0.70; Zr -2.63 5.24 17.27; O -0.62 5.64 17.29; Hf 0.20 7.40 17.47; Hf 0.11 2.62 17.53; O 2.12 2.08 17.69; Zr 2.83 4.57 17.72; O -0.44 0.65 18.11; O 2.03 6.57 18.14; Si -1.13 7.92 19.78; Si 0.92 3.96 19.79; Si -0.22 0.59 19.80; Si -2.07 4.64 19.81; Si 2.09 6.81 19.83; W -1.08 2.72 21.08; W 0.97 8.80 21.09; W 3.03 4.77 21.10; W -3.22 6.77 21.12; W -0.08 5.84 21.14"}}, "run_times": ["r²SCAN+rVV10 relaxation of the film's bulk crystal in VASP (12 atoms): 974 s on 32 vCPUs (AMD EPYC).", "r²SCAN+rVV10, PBEsol, LDA, RPBE, TASK band edges of the film's bulk crystal in VASP (12 atoms): 110 s on 32 vCPUs (AMD EPYC).", "HSE06 band edges of the film's bulk crystal in VASP (12 atoms): 2,856 s on 32 vCPUs (AMD EPYC).", "r²SCAN+rVV10 Berry phases and PBEsol optical permittivity of the film's bulk crystal in VASP (12 atoms): 1,084 s on 32 vCPUs (AMD EPYC).", "r²SCAN+rVV10 relaxation of an electrode's bulk crystal in VASP (6 atoms): 1,018 s on 16 vCPUs (AMD EPYC).", "search for an interface's structure with the learned potential PET-MAD, 2 runs (93 atoms): 407 to 409 s each on 32 vCPUs (AMD EPYC, Intel Xeon).", "first relaxation of a capacitor with the learned potential PET-MAD, 8 runs (117 to 141 atoms): 15 to 32 s each on 8 vCPUs (AMD EPYC, Intel Xeon).", "r²SCAN+rVV10 relaxation of a capacitor in VASP, with steps from PET-MAD, 8 runs (117 to 141 atoms): 1,363 to 8,036 s each on 32 vCPUs (AMD EPYC, Intel Xeon).", "r²SCAN+rVV10 single point of a capacitor in VASP, with Bader charges by critic2 (141 atoms): 971 s on 32 vCPUs (AMD EPYC).", "PBEsol, LDA, RPBE single points of a capacitor in VASP (141 atoms): 1,129 s on 32 vCPUs (AMD EPYC).", "PBEsol single point of a capacitor in VASP (141 atoms): 605 s on 32 vCPUs (AMD EPYC).", "r²SCAN+rVV10 single point of a capacitor with spin in VASP (141 atoms): 3,667 s on 32 vCPUs (AMD EPYC).", "TASK single point of a capacitor in VASP (141 atoms): 1,273 s on 32 vCPUs (AMD EPYC).", "r²SCAN+rVV10 band edges and Berry phase of a crystal that repeats the film's middle in VASP (12 atoms): 183 s on 32 vCPUs (AMD EPYC)."]}